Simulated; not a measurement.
{"formula": "NaTiO(PO4)", "space_group": "Pna2_1", "property": "band gap", "method": {"name": "HSE06, without phonons or spin–orbit coupling, but for the values that name the coupling", "program": "dft"}, "notes": ["Coordinates of k are in the reciprocal axes of the conventional cell."], "caution": "The crystal's structure or ground state is in some doubt; see the notes after the results.", "values": {"band_gap_eV": 5.04, "gap_type": "direct", "valence_top_at": "zone-boundary point k = (0, 0.5, 0.5)", "conduction_bottom_at": "zone-boundary point k = (0, 0.5, 0.5)", "least_direct_gap_eV": 5.04, "band_gap_with_spin_orbit_eV": 5.03}, "structure": {"cell": {"a": 12.592, "b": 6.273, "c": 10.567}, "sites": [["Na", "4a", 0.1005, 0.2447, 0], ["Na", "4a", 0.1612, 0.7001, 0.2997], ["Ti", "4a", 0.1297, 0.9764, 0.57], ["Ti", "4a", 0.2279, 0.7138, 0.8341], ["P", "4a", 0.0185, 0.1571, 0.3038], ["P", "4a", 0.1836, 0.4722, 0.5678], ["O", "4a", 0.0055, 0.0694, 0.168], ["O", "4a", 0.0268, 0.9726, 0.3979], ["O", "4a", 0.0757, 0.6944, 0.8385], ["O", "4a", 0.1094, 0.2807, 0.5775], ["O", "4a", 0.1168, 0.6654, 0.5294], ["O", "4a", 0.1191, 0.2965, 0.3046], ["O", "4a", 0.2097, 0.9458, 0.7031], ["O", "4a", 0.2297, 0.9437, 0.9653], ["O", "4a", 0.2428, 0.0039, 0.4465], ["O", "4a", 0.2413, 0.5032, 0.6945]], "relaxed_in": "r²SCAN", "starting_structure": "a calculated one from the Materials Cloud three-dimensional crystals database, as copied in the data set Massive Atomic Diversity"}, "ground_state": {"method": "r²SCAN", "program": "dft", "energy_above_hull_meV_per_atom": 18, "band_gap_eV": 3.73, "magnetic_order": "none"}, "notes_on_the_results": {"notes": ["The gap with spin–orbit coupling is HSE06's, less the 0.01 eV that the coupling takes from the gap in r²SCAN on this structure.", "The remaining notes are on the crystal's structure and ground state.", "The crystal lies 18 meV per atom above another structure of this formula, one from the Materials Project in space group P2_1/c."], "on_the_method": {"known_error": "In our tests on 35 oxides of early transition metals to which it gave over 4 eV, HSE06's gap was always wider than the measured one, mostly an edge of absorption, by 1.0 eV on average."}}, "run_times": {"this_property": ["HSE06 single point with band energies (64 atoms, 12 k-points, bands at 7 k-points): 2.5 min on 32 vCPUs (Intel Xeon).", "r²SCAN+SOC single point with band energies (64 atoms, 12 k-points, with a search for the band edges over many further k-points): 14 min on 16 vCPUs (Intel Xeon).", "Together these used 5.1 vCPU-hours.", "Of these, the runs added for a study of the band edges with spin–orbit coupling (methods run: r²SCAN+SOC) used 3.8 vCPU-hours.", "A calculation may also rest on runs that weren't added for it."]}}